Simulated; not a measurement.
{"formula": "ScZrPd2Sn2", "space_group": "R3m", "property": "optical response and colour of a metal", "method": {"name": "r²SCAN", "program": "dft", "known_error": "In our tests on 21 metals, its reflectance near 633 nm missed the measured one by 4 percentage points in the median, but by 19 to 28 in copper, TiN and AuAl₂, and in an earlier test by 38 in VN."}, "notes": ["The spectrum is that of independent particles, without local fields or spin–orbit coupling. The free electrons' damping isn't calculated, but taken as 0.1 eV. The transitions between bands are smeared by 0.1 eV, and their lifetimes, which would smooth peaks and dips, are left out.", "A reflectance is a flat surface's at normal incidence, and the colour is that of its mirror reflection in daylight. They and ε are means over polarisations. The film is free-standing and has that mean ε, and the sunlight is AM1.5G. The sphere is far smaller than the wavelength, and a value for a range is a mean over photon energy.", "The lowest plasmon is taken as the first energy at which ε₁ rises through zero with an ε₂ under 2, or under 5 if that zero is sharp. The strongest peak of energy loss can lie far higher. Over 8 eV ε₁ often grazes zero, so the plasmon can be many eV wide, and another zero could have counted. Its energy hasn't been tested against measurement."], "values": {"unscreened_plasma_energy_of_free_electrons_eV": 2.81, "least_unscreened_plasma_energy_over_polarisations_eV": 2.42, "polarisation_of_plasmon_and_onset": "across c", "lowest_plasmon_eV": 13.68, "interband_onset_eV": null, "reflectance_percent": {"450 nm": 51, "550 nm": 45, "633 nm": 42, "650 nm": 43}, "permittivity_at_633_nm": {"ε1": 14, "ε2": 13}, "interband_ε2": {"0.5 eV": 30, "0.75 eV": 11, "1 eV": 4.6, "1.25 eV": 2.8, "1.5 eV": 6.1, "2 eV": 13, "3 eV": 15, "5 eV": 9.6}, "colour_CIELAB": {"L*": 73, "a*": -2, "b*": -5, "C*": 6}, "sunlight_absorbed_by_an_opaque_piece_percent": 57, "daylight_through_a_10_nm_film_percent": 25, "width_of_hyperbolic_range_eV": 0.0, "absorption_of_a_small_sphere_in_water_um2_per_um3": {"400 to 700 nm": 9.5, "700 to 1350 nm": 4.0}, "mean_interband_ε2_from_800_to_2500_nm": 8.5}, "structure": {"cell": {"a": 4.499, "c": 22.098}, "sites": [["Sc", "3a", 0, 0, 0], ["Zr", "3a", 0, 0, 0.4977], ["Pd", "3a", 0, 0, 0.1249], ["Pd", "3a", 0, 0, 0.6227], ["Sn", "3a", 0, 0, 0.2492], ["Sn", "3a", 0, 0, 0.7485]], "relaxed_in": "r²SCAN", "starting_structure": "a guess, made by putting other elements into another crystal's structure, and relaxing or resizing it with learned potentials"}, "ground_state": {"method": "r²SCAN", "program": "dft", "energy_above_hull_meV_per_atom": 12, "magnetic_order": "none"}, "notes_on_the_results": {"notes": ["The free electrons' plasma energy is 2.81 eV (3.0 across c and 2.4 along c). The plasmon is given for light polarised across c, where the crystal conducts best. That polarisation's ε₁ first rises through zero at 0.93 eV, but with an ε₂ of 7.1 that is too damped to count as a plasmon. The lowest zero that is sharp, or has little loss, is the plasmon at 13.68 eV.", "Up to 8 eV, the mean ε₂ of the transitions between bands has local peaks of 21 at 2.6 eV and 14 at 4.7 eV. For light polarised across c, the ε₂ of the transitions between bands is already over 1 at 0.3 eV, the lowest energy that is looked at, so no onset is given. A clear window, in which it stays under 1 just above the plasmon, is looked for only where the plasmon lies under 5 eV.", "Between 0.5 and 5 eV, a small sphere of it in water absorbs with its most prominent peak at 0.90 eV, where its cross-section for each volume is 12 μm² per μm³ and ε is −1.9 + 6.1i for the polarisation that absorbs most. By 5 eV that cross-section has risen further, to 54. The sphere's plasmon needs ε₁ near −3.5 and a small ε₂."]}, "run_times": {"this_property": ["r²SCAN single point with independent-particle optics (6 atoms, 500 k-points, 102 bands, k·p interpolation between the k-points): 69 s on 4 vCPUs (AMD EPYC)."]}}